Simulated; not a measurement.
{"formula": "W7Mo5", "space_group": "C2/m", "property": "electric field gradients and quadrupole couplings", "method": {"name": "r²SCAN", "program": "dft", "known_error": "In our tests on 74 crystals, 83 quadrupole couplings of various elements lay typically 10% from the measured ones, and within 25% four times in five, though small ones can be far off."}, "notes": ["Spin–orbit coupling is left out, which can move the gradients at and beside W. In our tests it moved some heavy elements' by next to nothing, and Bi's in Bi₂Se₃ by over half."], "caution": "Some of these results are doubtful; see the notes after them.", "structure": {"cell": {"a": 13.415, "b": 3.161, "c": 8.941, "beta": 90.02}, "sites": [["W", "2a", 0, 0, 0], ["W", "4i", 0.1667, 0, 0.2496], ["W", "4i", 0.3333, 0, 0.4996], ["W", "4i", 0.4999, 0, 0.2503], ["Mo", "2c", 0, 0, 0.5], ["Mo", "4i", 0.1666, 0, 0.7502], ["Mo", "4i", 0.3333, 0, 1.0001]], "relaxed_in": "r²SCAN", "starting_structure": "a calculated one from the Alexandria database"}, "values": {"sites": null}, "ground_state": {"method": "r²SCAN", "program": "dft", "energy_above_hull_meV_per_atom": 6, "magnetic_order": "none"}, "notes_on_the_results": {"notes": ["The gradients are for atoms at rest. Vzz is the tensor's principal value of largest size, in 10²¹ V/m², and η its asymmetry. C_Q is the size of eQVzz/h, for ⁹⁵Mo, which has spin 5/2 and Q = −22 mb (Stone, IAEA, INDC(NDS)-0833, 2021). A site's number counts its element's sites in the structure's order. None is given as a value, since a gradient at Mo didn't settle.", "At Mo1, Vzz = +0.79 at 51° to its shortest bond (to W) and η = 0.26, so ⁹⁵Mo has C_Q = 0.418 MHz and its highest NQR line at 0.124 MHz. A coarser mesh of k-points changes it by 19%.", "At Mo2, Vzz = +1.15 at 40° to its shortest bond (to W) and η = 0.41, so ⁹⁵Mo has C_Q = 0.610 MHz and its highest NQR line at 0.178 MHz. A coarser mesh of k-points changes it by 11%.", "The gradient at Mo3 didn't settle, since its Vzz of about +0.37 changes by 0.13 on a coarser mesh of k-points.", "By Löwdin's projections, Mo1's d orbitals hold 5.31 electrons, and dxy + dx²−y² − (dxz + dyz)/2 − dz² is +0.02, with z along the axis of Vzz; Mo2's d orbitals hold 5.29 electrons, and dxy + dx²−y² − (dxz + dyz)/2 − dz² is +0.03, with z along the axis of Vzz. These counts move charge from anions to cations, so they compare only between sites with like neighbours, and to about 0.03 electron. A positive imbalance makes Vzz more positive, but uneven p orbitals, which aren't counted, often outweigh it.", "Vzz at other sites: W1 −4.06, W2 −1.82, W3 −1.38, W4 −0.39. Vzz at W4 is unsure, since it changes much with the k-points.", "At another element's site that isn't called unsure, a coarser mesh of k-points may change the gradient by up to a quarter, or by 0.04 × 10²¹ V/m² where it is small."]}, "run_times": {"this_property": ["r²SCAN single point with electric field gradients, 2 runs (12 atoms): 14 s (480 k-points) and 20 s (960 k-points) on 16 vCPUs (AMD EPYC).", "r²SCAN single point (12 atoms, 480 k-points): 20 s on 16 vCPUs (AMD EPYC).", "Together these used 14 vCPU-minutes."]}}